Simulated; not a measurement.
{"formula": "PtSe2", "space_group": "R-3m", "property": "effective masses", "method": {"name": "r²SCAN+rVV10 without spin–orbit coupling or phonons, as the bare bands' conductivity masses, averaged over each edge's carriers at 300 K", "program": "The DFT code and BoltzTraP2 26.3.1", "known_error": "In our tests against HSE06 with spin–orbit coupling, r²SCAN's mean masses were 8% off for the electrons of 12 semiconductors and 13% off for the holes of nine, which were mostly too light."}, "notes": ["A carrier's mass is the harmonic mean over directions.", "The distance to the next band is the least at one k-point, among the states within 0.1 eV of the edge.", "Spin–orbit coupling on its heavy atoms can change the masses markedly.", "Coordinates of k are in the reciprocal axes of the conventional cell."], "caution": "The crystal's structure or ground state is in some doubt; see the notes after the results.", "values": {"electron_mass_mₑ": 0.4, "electron_masses_by_direction_mₑ": {"in the ab plane": 0.39, "along c": 0.44}, "electron_density_of_states_mass_mₑ": 1.6, "effective_density_of_conduction_states_at_300_K_per_cm3": 5e+19, "conduction_bottom_at": "near k = (0.25, 0.25, 0)", "distance_to_the_next_conduction_band_eV": 1.44, "hole_mass_mₑ": 0.99, "hole_masses_by_direction_mₑ": {"in the ab plane": 1.4, "along c": 0.6}, "hole_density_of_states_mass_mₑ": 2.8, "effective_density_of_valence_states_at_300_K_per_cm3": 1.2e+20, "valence_top_at": "near k = (0.06, 0.02, 0)", "distance_to_the_next_valence_band_eV": 0.49}, "structure": {"cell": {"a": 3.692, "c": 17.276}, "sites": [["Pt", "3a", 0, 0, 0], ["Se", "6c", 0, 0, 0.2568]], "relaxed_in": "r²SCAN+rVV10", "starting_structure": "a calculated one from the Open Quantum Materials Database"}, "ground_state": {"method": "r²SCAN+rVV10", "program": "dft", "energy_above_hull_meV_per_atom": 10, "magnetic_order": "none"}, "notes_on_the_results": {"notes": ["The remaining notes are on the crystal's structure and ground state.", "The crystal lies 10 meV per atom above another structure of this formula, a measured one (COD 1539198) in space group P-3m1.", "In r²SCAN+rVV10, a gap as narrow as this crystal's is often half the real one, or less."]}, "run_times": {"this_property": ["r²SCAN+rVV10 single point with band energies, 6 runs (3 atoms, 338 k-points): from 5 s (bands at 2 k-points) to 10 s (bands at 320 k-points) on 4 vCPUs (AMD EPYC), summing to 49 s.", "BoltzTraP2, band interpolation and Boltzmann transport (3 atoms, 2 bands, 605 irreducible k-points): 7 s on 4 vCPUs (Intel Xeon).", "Together these used 3.7 vCPU-minutes."]}}